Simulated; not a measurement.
{"formula": "TaSi2", "space_group": "P6_422", "property": "relaxed structure and ground state", "method": {"name": "revPBE", "program": "dft", "in_general": "The crystal is relaxed with density functional theory in a plane-wave PAW code, using revPBE, a GGA functional, with spin. DFT starts from a learned potential's guess (PET-MAD or PET-OMat) where that lies near the starting structure, and from the starting structure too where the guess goes far. A few collinear magnetic orders are tried wherever a moment survives, and the relaxation keeps the starting symmetry unless such an order lowers it. All this is at 0 K, for perfectly ordered crystals, without zero-point energy, spin–orbit coupling, a Hubbard U or long-range dispersion forces."}, "values": {"volume_Å3_per_atom": 14.81, "density_g_per_cm3": 8.86, "formation_energy_eV_per_atom": -0.456, "band_gap_eV": 0.0, "magnetic_order": "none"}, "structure": {"cell": {"a": 4.823, "c": 6.618}, "sites": [["Ta", "3c", 0.5, 0, 0], ["Si", "6i", 0.1588, 0.3176, 0]], "relaxed_in": "revPBE", "starting_structure": "a measured one from the Crystallography Open Database", "before_relaxation": {"space_group": "P6_422", "cell": {"a": 4.784, "c": 6.57}, "sites": [["Ta", "3c", 0.5, 0, 0], ["Si", "6i", 0.159, 0.318, 0]]}}, "measured": ["Measured at an unlisted temperature: a = 4.784 Å and c = 6.570 Å (Materials Research Society Symposia Proceedings 646 N4.3.1, 2001; COD 1532207). The relaxed volume is 2.4% larger. In the measured cell, the relaxed fractional coordinates put every atom within 0.01 Å of its measured place."], "notes_on_the_results": {"notes": ["Relaxed TaSi₂: space group P6_422, 9 atoms in the primitive cell, 14.81 Å³ per atom, 8.86 g/cm³", "Neighbours: Ta has 10 Si (4 at 2.63, 4 at 2.75 and 2 at 2.85 Å) and 4 Ta at 3.27 Å. Si has 5 Si (2 at 2.57, 1 at 2.65 and 2 at 2.85 Å) and 5 Ta (2 at 2.63, 2 at 2.75 and 1 at 2.85 Å).", "Formation energy: −0.456 eV per atom, from bcc Ta (space group Im-3m) and Si (space group Fd-3m).", "Magnetism: no moments. No lower state came from starting with parallel spins.", "Band gap (revPBE): none, so it is a metal. The density of states at the Fermi level, averaged over about 0.1 eV, is 0.36 per eV per atom."]}, "run_times": {"this_calculation": ["revPBE single point, 5 runs (9 atoms): from 5 s (100 k-points, spin-polarised) to 8 s (800 k-points) on 4 vCPUs (AMD EPYC), summing to 32 s.", "revPBE relaxation (9 atoms, 384 k-points, 6 steps): 8 s on 4 vCPUs (AMD EPYC).", "revPBE single point with band energies (9 atoms, 384 k-points, bands at 152 k-points): 11 s on 4 vCPUs (AMD EPYC).", "Together these used 3.4 vCPU-minutes."]}}